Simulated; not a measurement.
{"series": "an adatom's exchange into the top layer, as the crystal changes (dopant: Ga; its sublattice: cation sites; face: (10-10); cover: none)", "what_changes": "the crystal", "about": "These values are gathered from the members' own records, and the series may have further members that aren't given here. A pair of members is compared in the methods that have both. The methods disagree on it if two put it in opposite orders, each by more than any stated margin, and it's otherwise too close to tell if one is within that margin. Signs are counted likewise. A percentage is null where the mean size is within the margin. Agreement between methods doesn't show that they're right.", "quantities": [{"quantity": "the barrier from the lowest earlier minimum on the surface to the saddle, in eV", "methods_and_checks": ["Plane-wave PAW DFT on slabs in the DFT code, with no zero-point terms. A learned potential proposed the structures, r²SCAN+rVV10 converged them, and any other method is a single point on those. This sort of step hasn't been checked against measurements. Where 17 of our saddles' energies from the gas were set against experiments, mostly for small molecules on silicon and metals, r²SCAN+rVV10 was off by 0.38 eV on average (70% of their mean size), and too low in 16. On the same structures the error was 0.30 eV (55%) in rev-vdW-DF2, 0.28 eV (51%) in RPBE. RPBE has no dispersion term, so can put a state that dispersion binds, as it does a large adsorbed molecule, far too high. The methods' agreement is therefore also counted without it."], "members": [{"member": "AlN", "r²SCAN+rVV10": 2.41, "HSE06-D3(BJ)": 2.52, "rev-vdW-DF2": 2.42, "RPBE": 2.44, "ωB97M-V": 2.72}, {"member": "InN", "note": "Its own record lists a doubt. The program warned of one of its states in HSE06-D3(BJ).", "r²SCAN+rVV10": 1.03, "HSE06-D3(BJ)": 1.12, "rev-vdW-DF2": 1.19, "RPBE": 1.16}], "agreement": {"margin": 0.03, "all methods but RPBE": {"on_each_member's_sign": {"agree": 2, "disagree": 0}, "on_each_pair's_order": {"agree": 1, "disagree": 0}}, "all methods": {"on_each_member's_sign": {"agree": 2, "disagree": 0}, "on_each_pair's_order": {"agree": 1, "disagree": 0}}, "HSE06-D3(BJ) against r²SCAN+rVV10": {"on_each_member's_sign": {"agree": 2, "disagree": 0}, "on_each_pair's_order": {"agree": 1, "disagree": 0}, "mean_difference": 0.1, "mean_absolute_difference_as_percent_of_the_mean_size": 5.8, "mean_absolute_difference_in_changes_between_members_as_percent_of_their_mean_size": 1.4}, "rev-vdW-DF2 against r²SCAN+rVV10": {"on_each_member's_sign": {"agree": 2, "disagree": 0}, "on_each_pair's_order": {"agree": 1, "disagree": 0}, "mean_difference": 0.085, "mean_absolute_difference_as_percent_of_the_mean_size": 4.9, "mean_absolute_difference_in_changes_between_members_as_percent_of_their_mean_size": 10.9}, "RPBE against r²SCAN+rVV10": {"on_each_member's_sign": {"agree": 2, "disagree": 0}, "on_each_pair's_order": {"agree": 1, "disagree": 0}, "mean_difference": 0.08, "mean_absolute_difference_as_percent_of_the_mean_size": 4.7, "mean_absolute_difference_in_changes_between_members_as_percent_of_their_mean_size": 7.2}}}, {"quantity": "the largest rise on the whole way from the reactants to the products, any desorption included, in eV", "methods_and_checks": ["Plane-wave PAW DFT on slabs in the DFT code, with no zero-point terms. A learned potential proposed the structures, r²SCAN+rVV10 converged them, and any other method is a single point on those. This sort of step hasn't been checked against measurements. Where 17 of our saddles' energies from the gas were set against experiments, mostly for small molecules on silicon and metals, r²SCAN+rVV10 was off by 0.38 eV on average (70% of their mean size), and too low in 16. On the same structures the error was 0.30 eV (55%) in rev-vdW-DF2, 0.28 eV (51%) in RPBE. RPBE has no dispersion term, so can put a state that dispersion binds, as it does a large adsorbed molecule, far too high. The methods' agreement is therefore also counted without it."], "members": [{"member": "AlN", "r²SCAN+rVV10": 2.41, "HSE06-D3(BJ)": 2.52, "rev-vdW-DF2": 2.42, "RPBE": 2.44, "ωB97M-V": 2.72}, {"member": "InN", "note": "Its own record lists a doubt. The program warned of one of its states in HSE06-D3(BJ).", "r²SCAN+rVV10": 1.03, "HSE06-D3(BJ)": 1.12, "rev-vdW-DF2": 1.19, "RPBE": 1.16}], "agreement": {"margin": 0.03, "all methods but RPBE": {"on_each_member's_sign": {"agree": 2, "disagree": 0}, "on_each_pair's_order": {"agree": 1, "disagree": 0}}, "all methods": {"on_each_member's_sign": {"agree": 2, "disagree": 0}, "on_each_pair's_order": {"agree": 1, "disagree": 0}}, "HSE06-D3(BJ) against r²SCAN+rVV10": {"on_each_member's_sign": {"agree": 2, "disagree": 0}, "on_each_pair's_order": {"agree": 1, "disagree": 0}, "mean_difference": 0.1, "mean_absolute_difference_as_percent_of_the_mean_size": 5.8, "mean_absolute_difference_in_changes_between_members_as_percent_of_their_mean_size": 1.4}, "rev-vdW-DF2 against r²SCAN+rVV10": {"on_each_member's_sign": {"agree": 2, "disagree": 0}, "on_each_pair's_order": {"agree": 1, "disagree": 0}, "mean_difference": 0.085, "mean_absolute_difference_as_percent_of_the_mean_size": 4.9, "mean_absolute_difference_in_changes_between_members_as_percent_of_their_mean_size": 10.9}, "RPBE against r²SCAN+rVV10": {"on_each_member's_sign": {"agree": 2, "disagree": 0}, "on_each_pair's_order": {"agree": 1, "disagree": 0}, "mean_difference": 0.08, "mean_absolute_difference_as_percent_of_the_mean_size": 4.7, "mean_absolute_difference_in_changes_between_members_as_percent_of_their_mean_size": 7.2}}}, {"quantity": "the reaction energy, in eV", "methods_and_checks": ["Plane-wave PAW DFT on slabs in the DFT code, with no zero-point terms. A learned potential proposed the structures, r²SCAN+rVV10 converged them, and any other method is a single point on those. This sort of step hasn't been checked against measurements. Where 17 of our saddles' energies from the gas were set against experiments, mostly for small molecules on silicon and metals, r²SCAN+rVV10 was off by 0.38 eV on average (70% of their mean size), and too low in 16. On the same structures the error was 0.30 eV (55%) in rev-vdW-DF2, 0.28 eV (51%) in RPBE. RPBE has no dispersion term, so can put a state that dispersion binds, as it does a large adsorbed molecule, far too high. The methods' agreement is therefore also counted without it."], "members": [{"member": "AlN", "r²SCAN+rVV10": 1.51, "HSE06-D3(BJ)": 1.55, "rev-vdW-DF2": 1.53, "RPBE": 1.58, "ωB97M-V": 1.56}, {"member": "InN", "note": "Its own record lists a doubt. The program warned of one of its states in HSE06-D3(BJ).", "r²SCAN+rVV10": -1.19, "HSE06-D3(BJ)": -1.18, "rev-vdW-DF2": -1.18, "RPBE": -1.27}], "agreement": {"margin": 0.03, "all methods but RPBE": {"on_each_member's_sign": {"agree": 2, "disagree": 0}, "on_each_pair's_order": {"agree": 1, "disagree": 0}}, "all methods": {"on_each_member's_sign": {"agree": 2, "disagree": 0}, "on_each_pair's_order": {"agree": 1, "disagree": 0}}, "HSE06-D3(BJ) against r²SCAN+rVV10": {"on_each_member's_sign": {"agree": 2, "disagree": 0}, "on_each_pair's_order": {"agree": 1, "disagree": 0}, "mean_difference": 0.025, "mean_absolute_difference_as_percent_of_the_mean_size": 1.9, "mean_absolute_difference_in_changes_between_members_as_percent_of_their_mean_size": 1.1}, "rev-vdW-DF2 against r²SCAN+rVV10": {"on_each_member's_sign": {"agree": 2, "disagree": 0}, "on_each_pair's_order": {"agree": 1, "disagree": 0}, "mean_difference": 0.015, "mean_absolute_difference_as_percent_of_the_mean_size": 1.1, "mean_absolute_difference_in_changes_between_members_as_percent_of_their_mean_size": 0.4}, "RPBE against r²SCAN+rVV10": {"on_each_member's_sign": {"agree": 2, "disagree": 0}, "on_each_pair's_order": {"agree": 1, "disagree": 0}, "mean_difference": -0.005, "mean_absolute_difference_as_percent_of_the_mean_size": 5.6, "mean_absolute_difference_in_changes_between_members_as_percent_of_their_mean_size": 5.6}}}]}